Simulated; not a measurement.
{"formula": "Y3Pt2AgIn3", "space_group": "P-62m", "property": "relaxed structure and formation energy", "method": {"name": "r²SCAN", "program": "dft", "known_error": "On alloys and other crystals with few anions or none in our tests, it missed measured formation enthalpies by 0.05 eV per atom and volumes by 1.5% on average. Its competing phases and elements may have used any of our builds. Put on one zero, their energies agreed within 0.13 meV per atom in nine of ten, but about one magnetic run in fifty ended in another state."}, "notes": ["A learned potential took the relaxation's first steps, and DFT finished it. No distortion of lower symmetry was looked for, except any that an order of spins or orbitals brings, so the crystal may be unstable against one.", "The values with spin–orbit coupling rest on a further run, with no atom moved. All the others leave it out.", "The hull is built from a list of measured and predicted phases of these elements, in the same method. Most of those were relaxed by a learned potential and then loosely by DFT, which in a few left the potential's cell as it was.", "In our tests the cohesive energies of 22 transition metals missed by 0.4 eV per atom on average, and a compound carries its elements' errors in proportion.", "The states at the Fermi level are averaged over about 0.1 eV.", "The formation energy is relative to hcp Y (ferromagnetic in r²SCAN, unlike the real metal; the moments lower that metal by about 40 meV per Y atom), fcc Pt, fcc Ag and tetragonal In.", "Our list of phases has no other structure of this formula, so none was compared."], "values": {"formation_energy_eV_per_atom": -0.939, "energy_above_hull_meV_per_atom": 0, "cohesive_energy_eV_per_atom": 4.69, "band_gap_eV": 0.0, "states_at_fermi_level_per_eV_per_atom": 0.44, "unenhanced_sommerfeld_coefficient_mJ_per_K2_per_mol_of_atoms": 1.04, "density_g_per_cm3": 9.3, "volume_Å3_per_atom": 22.02, "magnetic_order": "none", "formation_energy_with_spin_orbit_eV_per_atom": -0.931, "band_gap_with_spin_orbit_eV": 0.0, "states_at_fermi_level_with_spin_orbit_per_eV_per_atom": 0.41, "dimensions_of_bonding": 3, "is_polar": false, "nearest_neighbours_Å": {"Ag–In": 2.81, "Pt–In": 2.89, "Y–Pt": 3.02}, "neighbours": {"Y": "4 Pt at 3.02 Å, 6 In (2 at 3.14 and 4 at 3.38 Å) and 1 Ag at 3.20 Å", "Pt": "3 In at 2.89 Å and 6 Y at 3.02 Å", "Ag": "6 In at 2.81 Å and 3 Y at 3.20 Å", "In": "2 Ag at 2.81 Å, 2 Pt at 2.89 Å and 6 Y (2 at 3.14 and 4 at 3.38 Å)"}, "shortest_distances_of_other_pairs_Å": {"In–In": 3.61, "Y–Y": 3.77, "Pt–Pt": 3.77, "Ag–Ag": 3.77}, "lowest_mixture_of_other_formulas": [{"formula": "YPtIn", "space_group": "P-62m", "share_of_atoms": 0.667, "formation_energy_eV_per_atom": -1.126, "structure_is_from": "the Materials Project"}, {"formula": "YAgIn", "space_group": "P-62m", "share_of_atoms": 0.333, "formation_energy_eV_per_atom": -0.513, "structure_is_by_analogy": true}], "energy_above_that_mixture_meV_per_atom": -17}, "structure": {"cell": {"a": 7.788, "c": 3.772}, "sites": [["Y", "3f", 0.4104, 0, 0], ["Pt", "2d", "1/3", "2/3", 0.5], ["Ag", "1a", 0, 0, 0], ["In", "3g", 0.7324, 0, 0.5]], "relaxed_in": "r²SCAN", "before_relaxation": {"source": "a calculated one from the Open Quantum Materials Database", "space_group": "P-62m", "cell": {"a": 7.785, "c": 3.837}, "sites": [["Y", "3f", 0.4124, 0, 0], ["Pt", "2d", "1/3", "2/3", 0.5], ["Ag", "1a", 0, 0, 0], ["In", "3g", 0.7337, 0, 0.5]]}}, "notes_on_the_results": {"notes": ["The relaxed crystal is itself among the listed phases, one from our own calculations.", "No lower state came from starting with parallel or opposed spins."]}, "run_times": {"relaxation_and_ground_state": ["The learned potential PET-MAD, first guess at the structure, which DFT may not use (9 atoms): 11 s on 4 vCPUs (Intel Xeon).", "r²SCAN single point, 10 runs (9 atoms): from 9 s (225 k-points, light settings) to 34 s (225 k-points, spin-polarised, light settings) on 4 vCPUs (AMD EPYC), summing to 2.9 min.", "r²SCAN single point, 4 runs (18 atoms, spin-polarised, light settings): from 12 s (5×5×5 k-mesh) to 33 s (162 k-points) on 16 vCPUs (AMD EPYC), summing to 1.7 min.", "r²SCAN relaxation (9 atoms, 250 k-points, 5 steps): 24 s on 4 vCPUs (AMD EPYC).", "r²SCAN relaxation (9 atoms, 637 k-points, 5 steps): 15 s on 16 vCPUs (AMD EPYC).", "r²SCAN single point with band energies (9 atoms, 275 k-points, bands at 128 k-points): 13 s on 16 vCPUs (AMD EPYC).", "r²SCAN single point with density of states (9 atoms, 128 k-points, 1,024-point k-mesh for the density of states): 21 s on 4 vCPUs (AMD EPYC).", "r²SCAN+SOC single point with density of states (9 atoms, 128 k-points, 1,024-point k-mesh for the density of states): 22 s on 16 vCPUs (AMD EPYC).", "Together these used 56 vCPU-minutes."]}}